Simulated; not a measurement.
{"formula": "ZnV2O6", "space_group": "C2/m", "property": "Seebeck coefficient against doping and temperature", "of": {"carriers": "holes"}, "method": {"name": "Boltzmann equation at a constant relaxation time, on r²SCAN's bands with spin–orbit coupling", "program": "The DFT code and BoltzTraP2 26.3.1"}, "notes": ["BoltzTraP2 interpolated the bands from 401 k-points that symmetry leaves distinct, and misses further points near the edges by about 1 meV.", "Each mass is that of one parabolic band with as many holes and the same conductivity or Seebeck coefficient.", "The values without an axis are for grains of all orientations side by side. In so low a symmetry the axes are the conductivity's principal ones, which are found anew at each doping and temperature.", "While one sign of carrier conducts, the coefficient depends on how the relaxation time changes with energy, and not on its length. The second set of values has scattering in proportion to the density of states, which in doped crystals missed measurements by more, nearly always falling short, and sometimes had the wrong sign.", "Doping only moves the Fermi level in the static crystal's bands, which is crude at 10²¹ per cm³. Phonon drag and polarons are left out, and whether the crystal can be so doped or so heated isn't calculated.", "The remaining notes are on the crystal's structure and ground state.", "A measured crystal that otherwise matches it is reported with a distortion to a lower symmetry, which the calculated one lacks.", "In our tests on thirteen oxides of pentavalent V, the gap in r²SCAN was from 13% narrower than the measured one to 30% wider, and more often wider."], "caution": "Some of these results are doubtful; see the notes after them.", "values": {"net_doping_per_cm3": [1e+18, 1e+19, 1e+20, 1e+21], "seebeck_coefficient_microvolt_per_K": {"300 K": [624, 426, 234, 82], "600 K": [717, 518, 322, 143], "900 K": [768, 570, 372, 183]}, "seebeck_coefficient_with_scattering_by_density_of_states_microvolt_per_K": {"300 K": [568, 371, 183, 41], "600 K": [656, 458, 262, 84], "900 K": [706, 508, 310, 122]}, "seebeck_coefficient_by_axis_microvolt_per_K": {"best conducting": {"300 K": [621, 423, 231, 77], "600 K": [709, 511, 315, 136], "900 K": [760, 562, 365, 177]}, "second": {"300 K": [626, 428, 236, 84], "600 K": [720, 521, 325, 143], "900 K": [767, 568, 371, 177]}, "third": {"300 K": [632, 434, 242, 94], "600 K": [735, 537, 341, 163], "900 K": [793, 595, 398, 209]}}, "conductivity_over_relaxation_time_1e18_per_ohm_m_s": {"300 K": [0.019, 0.19, 1.8, 16], "600 K": [0.016, 0.16, 1.6, 14], "900 K": [0.013, 0.13, 1.3, 12]}, "conductivity_over_relaxation_time_by_axis_1e18_per_ohm_m_s": {"best conducting": {"300 K": [0.029, 0.29, 2.8, 24], "600 K": [0.024, 0.24, 2.3, 20], "900 K": [0.019, 0.19, 1.8, 16]}, "second": {"300 K": [0.02, 0.2, 2.0, 18], "600 K": [0.018, 0.17, 1.7, 16], "900 K": [0.014, 0.14, 1.4, 13]}, "third": {"300 K": [0.0074, 0.074, 0.74, 7.2], "600 K": [0.0071, 0.071, 0.71, 6.8], "900 K": [0.0064, 0.064, 0.64, 6.1]}}, "fermi_level_below_the_valence_band_top_eV": {"300 K": [-0.12, -0.06, 0.0, 0.12], "600 K": [-0.31, -0.19, -0.06, 0.09], "900 K": [-0.52, -0.34, -0.16, 0.05]}, "conductivity_mass_in_electron_masses": {"300 K": [1.5, 1.5, 1.5, 1.7], "600 K": [1.7, 1.8, 1.8, 2.0], "900 K": [2.1, 2.1, 2.2, 2.4]}, "seebeck_mass_in_electron_masses": {"300 K": [2.8, 2.8, 2.8, 2.9], "600 K": [2.8, 2.8, 2.8, 2.9], "900 K": [2.8, 2.8, 2.8, 2.8]}, "highest_power_factor_over_relaxation_time_1e10_W_per_m_K2_s": {"300 K": 12, "600 K": 29, "900 K": 39}, "doping_at_that_power_factor_per_cm3": {"300 K": 4e+20, "600 K": 8e+20, "900 K": 1e+21}, "seebeck_coefficient_at_that_power_factor_microvolt_per_K": {"300 K": 138, "600 K": 156, "900 K": 183}, "gap_of_these_bands_eV": 2.62}, "structure": {"cell": {"a": 9.265, "b": 3.477, "c": 6.633, "beta": 110.34}, "sites": [["Zn", "2a", 0, 0, 0], ["V", "4i", 0.1958, 0, 0.6607], ["O", "4i", 0.0379, 0, 0.7276], ["O", "4i", 0.3059, 0, 0.4325], ["O", "4i", 0.3458, 0, 0.8888]], "relaxed_in": "r²SCAN", "starting_structure": "a measured one from the Crystallography Open Database"}, "ground_state": {"method": "r²SCAN", "program": "dft", "energy_above_hull_meV_per_atom": 4, "magnetic_order": "none"}, "notes_on_the_results": {"notes": ["The bands have a gap of 2.62 eV, against a gap of 2.62 eV without spin–orbit coupling.", "Within 0.3 eV of their top, the valence bands have maxima at the zone-boundary point k = (0.5, 0.5, −0.5) (2 valleys). Here k is in the reciprocal axes of the conventional cell. Valleys with a barrier of under 15 meV between them count as one.", "The highest power factor is sought among the dopings of 10¹⁷ to 10²¹ per cm³ that give the coefficient the carriers' own sign, and leave the Fermi level within 0.5 eV of the gap. At 900 K it is still rising at one of those limits.", "The remaining notes are on the crystal's structure and ground state.", "The crystal's relaxation began in space group C2 with 9 atoms in the primitive cell, and ended within 0.03 Å of the higher symmetry of space group C2/m."], "on_the_method": {"known_error": "In our only tests with gaps over 1 eV in r²SCAN, on three oxides and TiCoSb, whose gaps reach 2.2 eV, it fell short of all 14 measured coefficients, typically by a third."}}, "run_times": {"this_property": ["r²SCAN+SOC single point with band energies, 2 runs (9 atoms, 108 k-points): 16 s (bands at 134 k-points) and 22 s (bands at 295 k-points) on 16 vCPUs (AMD EPYC).", "BoltzTraP2, band interpolation and Boltzmann transport (9 atoms, 11 bands, 401 irreducible k-points): 8 s on 4 vCPUs (AMD EPYC).", "BoltzTraP2, band interpolation and search for valleys (9 atoms, 11 bands, 401 irreducible k-points): 4 s on 4 vCPUs (AMD EPYC).", "Together these used 11 vCPU-minutes."]}}